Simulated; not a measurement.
{"formula": "AgRhO2", "space_group": "R-3m", "property": "point defect", "of": {"defect": "Cd on Ag's site"}, "method": {"name": "HSE06 supercell at one k-point, with the atoms held where r²SCAN left them after a search in PBEsol, and corrected for its size", "program": "VASP 6.6.1, with our DFT code for the band gap and the permittivities, and pydefect 0.10.1 for the correction", "known_error": "Twenty donors' levels were 0.13 eV from measured ones on average, but the eight deeper than 0.1 eV were 0.3 off and the worst 1.2."}, "notes": ["Charges from +1 to −1 were calculated, in a supercell of 72 atoms whose images lie 9.9 Å apart. There, at one mean-value k-point, away from Γ, VASP relaxed seven defect structures with PBEsol, and then, with r²SCAN, the best at each charge that the defect held. A relaxation stops, often at its first step in the second functional, once it is predicted to gain under 4 meV more in the first or 8 meV in the second, and that gain is counted. One that runs out of steps may have up to 50 meV left. The size correction (after Kumagai and Oba) uses a static permittivity of 11.8 to 12.4 by axis.", "Only the nearest neighbours are listed, so longer bonds may be left out.", "The remaining notes are on the crystal's structure and ground state.", "r²SCAN puts Cu's and Ag's filled d levels too high, so such a compound's gap is typically 0.8 to 1.5 eV too narrow, and can close."], "caution": "Some of these results are doubtful; see the notes after them.", "values": {"host_band_gap_eV": 2.11, "stable_charges": [1, 0], "further_charges_may_be_stable": true, "transition_levels": [{"charges": "+1/0", "above_valence_band_eV": null, "below_conduction_band_eV": null}]}, "structure": {"cell": {"a": 3.075, "c": 18.684}, "sites": [["Ag", "3a", 0, 0, 0], ["Rh", "3b", 0, 0, 0.5], ["O", "6c", 0, 0, 0.1126]], "relaxed_in": "r²SCAN", "starting_structure": "a calculated one from the Materials Project"}, "ground_state": {"method": "r²SCAN", "program": "our DFT code", "energy_above_hull_meV_per_atom": 0, "magnetic_order": "none"}, "notes_on_the_results": {"notes": ["VASP then ran HSE06 on three of the defect's structures and on the perfect cell, with the atoms held. Those are the states that were stable in r²SCAN or might become so, and the hybrid hasn't tested any other charge. The valence-band top is the perfect cell's highest level, moved by r²SCAN's step from its k-point to the true top, and the gap of 2.1 eV is HSE06's by our DFT code.", "A carrier that is widely spread in r²SCAN isn't shown to be localised in the hybrid. In so small a cell its exchange with itself and the size correction then make its level too deep, so that isn't settled.", "A charge of −1 isn't counted, since its last carriers may belong to the host, and stay near the defect only in so small a cell. But it may be a real state of the defect.", "As the Fermi level rises through the gap, the defect's charge seems to go from +1 to 0, then −1. (+1/0) isn't settled, and came out 1.47 eV above the valence-band top and 0.64 eV below the conduction-band bottom. (0/−1) isn't settled, and came out 2.01 eV above the valence-band top and 0.10 eV below the conduction-band bottom.", "Counting from the valence-band top, the study from r²SCAN's energies, in the same gap, has (+1/0) at 1.97 eV. Not all of that study's levels are settled.", "At a charge of +1, it has 2 O at 2.15 Å, where Ag had 2 O at 2.10 Å. At a charge of 0, with one unpaired electron and 42% of the atoms' spin on one Cd and two O, it has 2 O at 2.19 Å, where Ag had 2 O at 2.10 Å. At a charge of −1, it has 2 O at 2.21 Å, where Ag had 2 O at 2.10 Å.", "At a charge of +1, HSE06 leaves a force of 0.7 eV/Å, net of any in the perfect cell, on an atom, so that state might gain up to some tenths of an eV by relaxing.", "This method has missed carriers that trap themselves on low-spin Co in its oxides, so it may miss one on Rh here, and a level near a band edge may in truth be deeper. At a charge of −1 the extra electrons spread widely from each of the search's usual starting structures that settled in PBEsol, whose conduction band lies too low. So two distorted starting structures were relaxed again at a k-point where that band lies 0.37 eV higher. None gave a settled structure with those electrons localised in the gap. A DX centre isn't ruled out."]}, "run_times": {"this_property": ["Our DFT code, r²SCAN single point (4 atoms, 256 k-points): 4 s on 4 vCPUs (AMD EPYC).", "Our DFT code, HSE06 single point with band energies (4 atoms, 432 k-points, bands at 4 k-points): 52 s on 16 vCPUs (AMD EPYC).", "Our DFT code, r²SCAN single point with band energies (4 atoms, 432 k-points, bands at 4 k-points): 4 s on 4 vCPUs (AMD EPYC).", "Our DFT code, r²SCAN DFPT Γ-point phonons, permittivity and Born charges with their ground state (4 atoms, 400 k-points, further k-points of its own for the field's response): 33 s on 4 vCPUs (Intel Xeon).", "pydefect, finite-size charge corrections, 9 runs: 2 to 3 s each on 4 vCPUs, summing to 25 s.", "Its runs, timed or not, include those on the perfect crystal, and the semilocal search for the defect's structures."]}}